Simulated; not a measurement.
{"formula": "Cr", "space_group": "Pm-3n", "property": "surface energy and work function", "of": {"face": "(1 0 0)", "terminations": ["3 Cr, with Cr at 1.13 Å beneath it as cut", "Cr, with 3 Cr at 1.13 Å beneath it as cut"]}, "method": {"name": "r²SCAN on a slab", "program": "dft", "known_error": "In our r²SCAN tests, work functions were 0.2 eV too low on average and up to 0.7 (37 faces of 16 crystals), and five elements' mean surface energies within 21% of measurement; compounds' are untested."}, "notes": ["The slab has no spin, so any moment that Cr would take up at the face is left out.", "The surface stress is rough: in our test on one face of a metal, it went from 0.8 to 1.9 N/m with the mesh and the thickness.", "The cut breaks 73.8 Cr–Cr (2.25 to 2.76 Å) bonds per nm², for the two new faces together.", "The slab's two sides differ, so its energy and stress are their means, and any pair of numbers is in the order of the terminations.", "The slab is bare and stoichiometric. A learned potential (PET-OMat) chose its cut and starting positions, from which r²SCAN relaxed it, with its middle held. A reconstruction may have been missed, and no other thickness was tried.", "The remaining notes are on the crystal's structure and ground state.", "A real form can lie above another if it is made at high pressure or temperature. DFT can also misrank two forms, as r²SCAN puts rutile above anatase, and hcp Co above bcc."], "caution": "The crystal's structure or ground state is in some doubt; see the notes after the results.", "values": {"mean_surface_energy_J_per_m2": 3.67, "work_function_eV": [4.89, 4.31], "mean_tensile_surface_stress_averaged_over_directions_N_per_m": 3.3, "outer_atoms_move_out_from_slab_middle_A": [{"Cr": {"least": -0.17, "greatest": -0.05}}, {"Cr": -0.14}]}, "measured": ["Measured on Cr (bcc, Im-3m): mean surface energy 2.2 J/m².", "Measured on Cr (Im-3m): work function 4.46 eV (single crystal, (100) face)."], "structure": {"cell": {"a": 4.509}, "sites": [["Cr", "2a", 0, 0, 0], ["Cr", "6c", 0.25, 0, 0.5]], "relaxed_in": "r²SCAN", "starting_structure": "a calculated one from the Materials Project", "slab": {"atoms": 24, "thickness_A": 13.5, "surface_cell": {"a": 4.51, "b": 4.51, "gamma": 90.0}}}, "ground_state": {"method": "r²SCAN", "program": "dft", "energy_above_hull_meV_per_atom": 355, "magnetic_order": "none"}, "notes_on_the_results": {"notes": ["Another cut of this face gives 3.72 J/m².", "The remaining notes are on the crystal's structure and ground state.", "Another structure of this formula, a measured one (COD 5000220) in space group Im-3m, lies 355 meV per atom below the crystal."]}, "run_times": {"this_property": ["The learned potential PET-OMat, first guess at the structure, which DFT may not use (8 atoms): 8 s on 4 vCPUs (AMD EPYC).", "The learned potential PET-OMat, screening and relaxations of candidate slabs, 3 runs (at most 112 atoms): from 57 s (1 face) to 2.4 min (8 faces) on 16 vCPUs (AMD EPYC), summing to 4.3 min.", "r²SCAN relaxation in a fixed cell (24 atoms, 64 k-points, cell with vacuum, 5 steps): 71 s on 4 vCPUs (Intel Xeon 6975P-C).", "r²SCAN relaxation in a fixed cell, 3 runs (cell with vacuum): from 38 s (48 atoms, 36 k-points, 6 steps) to 11 min (64 atoms, 24 k-points, 13 steps) on 16 vCPUs, summing to 16 min.", "r²SCAN single point, 4 runs: from 12 s (8 atoms, 2,160 k-points) to 1.8 min (16 atoms, 1,125 k-points) on 4 vCPUs, summing to 4.4 min.", "r²SCAN single point, 4 runs: from 8 s (16 atoms, 1,215 k-points) to 73 s (64 atoms, 60 k-points, cell with vacuum) on 16 vCPUs, summing to 2.5 min.", "r²SCAN single point (64 atoms, 45 k-points, cell with vacuum): 6 s on one H100 GPU.", "r²SCAN relaxation in a fixed cell, 3 runs (cell with vacuum): from 55 s (32 atoms, 48 k-points, 11 steps) to 2.6 min (64 atoms, 25 k-points, 13 steps) on 16 vCPUs (AMD EPYC), summing to 4.5 min.", "r²SCAN single point, 4 runs: from 22 s (32 atoms, 81 k-points, cell with vacuum) to 98 s (64 atoms, 49 k-points, cell with vacuum) on 16 vCPUs (AMD EPYC), summing to 3.2 min.", "r²SCAN single point (8 atoms, 2,025 k-points): 48 s on 4 vCPUs (AMD EPYC).", "Together these used 8.6 vCPU-hours and 6 s of an H100.", "These runs were for 7 cuts of its faces together."]}}